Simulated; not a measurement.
{"formula": "Mn6RuIr", "space_group": "P4/m", "property": "magnetic moments under pressure", "method": {"name": "r²SCAN, from cells of slightly less and more volume with the shape and atoms relaxed, at 0 K", "program": "dft", "known_error": "In our tests of r²SCAN on three strongly magnetic metals, the net moment's fall with pressure was within 12% of the measured one in two of them, but three times too small in YFe₂, and in 29 crystals whose d ln m/d ln V was 1 or more, another meta-GGA found no magnetic order in half, and typically differed by a factor of two in the rest."}, "notes": ["r²SCAN can give V, Cr or Mn moments that are too large, or that the real metal lacks, and may then make it far too soft. In one test, on ten metals in which a third or more of the atoms were of those elements and had at least 1 μB, three bulk moduli were 24 to 43% below the measured ones, and the rest within 18%.", "The values leave out spin–orbit coupling.", "The remaining notes are on the crystal's structure and ground state.", "A non-collinear magnetic order, of which none was calculated, may be lower.", "r²SCAN can give a metal moments that are too large, or that the real one lacks, and can choose the wrong order.", "r²SCAN's large moments on Mn made several metals' volumes over 5% too large in our tests."], "caution": "The crystal's structure or ground state is in some doubt; see the notes after the results.", "structure": {"cell": {"a": 5.333, "c": 3.888}, "sites": [["Mn", "2e", 0, 0.5, 0], ["Mn", "4k", 0.2318, 0.2676, 0.5], ["Ru", "1a", 0, 0, 0], ["Ir", "1c", 0.5, 0.5, 0]], "relaxed_in": "r²SCAN", "starting_structure": "a calculated one from the Alexandria database"}, "values": {"log_moment_slope_with_log_volume": 0.8, "hydrostatic_bulk_modulus_GPa": 131}, "ground_state": {"method": "r²SCAN", "program": "dft", "energy_above_hull_meV_per_atom": 5, "magnetic_order": "antiferromagnetic", "kind_of_order_is_decided_in_this_method": false}, "notes_on_the_results": {"notes": ["With 2% less and more volume (steps of 0.02 in ln V), and the shape and atoms relaxed, in the same magnetic order, the pressure changes by +2.73 and −2.51 GPa, which is a bulk modulus of 131 GPa. Each 1% of volume changes a by 0.32% and c by 0.37%.", "The integral of the spin density's size, which is 2.95 μB per atom, changes by −1.65% when squeezed and by +1.57% when stretched, so d ln m/d ln V is 0.80.", "The remaining notes are on the crystal's structure and ground state.", "The crystal's relaxation began in space group P4/mmm with 8 atoms in the primitive cell, and didn't keep that symmetry.", "The magnetic order is undecided, since the lowest states are too close to rank with confidence."]}, "run_times": {"this_property": ["r²SCAN relaxation in a fixed cell, 5 runs (8 atoms, 784 k-points, spin-polarised): from 13 s (1 step) to 44 s (3 steps) on 16 vCPUs, summing to 2.4 min."]}}